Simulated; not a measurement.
{"formula": "Sc3FeAl3Ge2", "space_group": "P-62m", "property": "phonon-limited electrical resistivity", "method": {"name": "An attempt at harmonic phonons and their coupling to the electrons by linear response in r²SCAN, without spin–orbit coupling, and then at the Boltzmann equation, whose result our own script scales to the converged plasma energy", "program": "dft", "known_error": "In our tests it gave 0.35 to 1.6 times the measured resistivities of 37 compounds, and typically 0.85 times."}, "notes": ["The remaining notes are on the crystal's structure and ground state.", "r²SCAN can give a metal moments that are too large, or that the real one lacks, and can choose the wrong order."], "caution": "Some of these results are doubtful; see the notes after them.", "structure": {"cell": {"a": 6.652, "c": 3.991}, "sites": [["Sc", "3f", 0.408, 0, 0], ["Fe", "1a", 0, 0, 0], ["Al", "3g", 0.7685, 0, 0.5], ["Ge", "2d", "1/3", "2/3", 0.5]], "relaxed_in": "r²SCAN", "starting_structure": "a calculated one from the Open Quantum Materials Database"}, "values": {"resistivity_300K_microohm_cm": null}, "ground_state": {"method": "r²SCAN", "program": "dft", "energy_above_hull_meV_per_atom": 0, "magnetic_order": "antiferromagnetic"}, "notes_on_the_results": {"notes": ["No value is given. The ground state has moments, which a run in PBEsol didn't keep, and this calculation is of the crystal without them.", "It is a semimetal or a poor metal, with a plasma energy of 1.2 eV in r²SCAN, whose few carriers depend too much on the functional and the mesh. The run's numbers follow all the same. They may be far off.", "The DFT code relaxed the crystal again in r²SCAN, where its volume is 0.6% smaller. Linear response gave its harmonic phonons and their coupling to the electrons, on a mesh that stands for a supercell 12 Å wide. The electrons' smearing of 0.4 eV, with which the phonons were calculated, can hide a weak charge-density wave. For the sums over the Fermi surface, the phonons and their coupling were interpolated onto a much denser mesh.", "By the Boltzmann equation, phonons give a perfect crystal 109 μΩ cm at 300 K, as the inverse of its mean conductivity. It is 151 in the plane of a and b, and 70.4 along c.", "Carriers, in r²SCAN: a plasma energy of 1.25 eV, 0.25 states per eV per atom at the Fermi level, and a root mean square speed of 0.20 × 10⁶ m/s. The plasma energy is a root mean square over directions. It is 0.993 in the plane of a and b, and 1.64 along c. The density of states is averaged over much less than 0.1 eV, and a mean over that range differs from it.", "Scattering: λ = 0.18, and λ_tr = 0.18 with each collision counted by how much it turns the current. Half of λ_tr comes from phonons under 24.5 meV. The lifetime, by Drude's formula, is 28.9 fs.", "In μΩ cm, the resistivity is 1207 λ_tr over the square of the plasma energy in eV, times 0.91 for how fully 300 K excites the phonons, and times 0.87 for the rest: the current favours the states that scatter least, and the bands change within kT of the Fermi level. With only the temperature and the phonons' excitation changed, as in Ziman's formula, it rises by 0.392% per K at 300 K, and falls to 11.5 μΩ cm at 77 K, where that formula errs high. Half of the resistivity at 77 K comes from phonons under 19.8 meV.", "The mean free path, weighted by the current, is 9.34 nm. A square wire 8 nm wide along c, the best of three directions at right angles, would have 104 μΩ cm, if its walls scatter every electron diffusely. Wires in other directions may differ: in our two tests on cubic metals, they gave up to 7% more in NiAl, and about twice as much in ReO₃.", "By Drude's formula, the resistivity is scaled from the plasma energy on the Fermi surface's mesh to the converged one. The mean free path isn't scaled, and its change with the mesh isn't given. With an eighth of the points on the mesh for the Fermi surface, the resistivity comes out 1% lower, and changes by up to 2% along single directions, and the wire's differs by 1%. The full mesh's density of states is within 3% of the converged one. The phonons' own mesh wasn't refined. At q = (0, 0, 0.5) and q = (0.5, 0, 0.5) in the reciprocal axes of the cell that is given, where a distortion would double the primitive cell, the phonons are merely interpolated, so an instability there could be missed."]}, "run_times": {"this_property": ["r²SCAN single point, 2 runs (9 atoms): 10 s (96 k-points) and 28 s (832 k-points) on 4 vCPUs (Intel Xeon).", "r²SCAN relaxation (9 atoms, 360 k-points, 5 steps): 31 s on 4 vCPUs (Intel Xeon).", "r²SCAN DFPT electron–phonon coupling with its ground state, Boltzmann resistivity and Eliashberg equations (9 atoms, 324 k-points, 12-point q-mesh, 6,144-point fine k- and q-mesh): 17 min on 60 vCPUs (Intel Xeon).", "Together these used 17 vCPU-hours."]}}